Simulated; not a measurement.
{"formula": "LaPd6Sn4", "space_group": "P-6m2", "property": "electric field gradients and quadrupole couplings", "method": {"name": "r²SCAN", "program": "our DFT code", "known_error": "In our tests on 74 crystals, 83 quadrupole couplings of various elements lay typically 10% from the measured ones, and within 25% four times in five, though small ones can be far off."}, "notes": ["The gradients are for atoms at rest. Vzz is the tensor's principal value of largest size. A coupling is the size of eQVzz/h, for the isotope's tabulated quadrupole moment Q (Stone, IAEA, INDC(NDS)-0833, 2021). A site's number counts its element's sites in the structure's order.", "Spin–orbit coupling is left out, which can move the gradients at and beside Sn. In our tests it moved some heavy elements' by next to nothing, and Bi's in Bi₂Se₃ by over half."], "caution": "Some of these results are doubtful; see the notes after them.", "values": {"sites": {"La": {"Vzz_1e21_V_per_m2": -5.32, "asymmetry": 0.0, "Vzz_axis": "along c", "isotope": "139La", "quadrupole_coupling_size_MHz": 26.5, "highest_NQR_line_MHz": 5.68}, "Pd1": {"Vzz_1e21_V_per_m2": 1.84, "asymmetry": 0.67, "isotope": "105Pd", "quadrupole_coupling_size_MHz": 29.3, "highest_NQR_line_MHz": 8.2}, "Pd2": {"Vzz_1e21_V_per_m2": -3.55, "asymmetry": 0.33, "isotope": "105Pd", "quadrupole_coupling_size_MHz": 56.6, "highest_NQR_line_MHz": 16.6}, "Sn1": {"Vzz_1e21_V_per_m2": -5.2, "asymmetry": 0.0}, "Sn2": {"Vzz_1e21_V_per_m2": 9.56, "asymmetry": 0.22}}}, "structure": {"cell": {"a": 7.632, "c": 4.26}, "sites": [["La", "1a", 0, 0, 0], ["Pd", "3j", 0.5375, 0.4625, 0], ["Pd", "3k", 0.2038, 0.7962, 0.5], ["Sn", "1c", "1/3", "2/3", 0], ["Sn", "3k", 0.8058, 0.1942, 0.5]], "relaxed_in": "r²SCAN", "starting_structure": "a calculated one from the Alexandria database"}, "ground_state": {"method": "r²SCAN", "program": "our DFT code", "energy_above_hull_meV_per_atom": 15, "magnetic_order": "none"}, "notes_on_the_results": {"notes": ["The gradient at Pd1 and Pd2 is what is left of large parts that cancel. In our repeats of gradients over 0.3 × 10²¹ V/m² that passed our other checks, our DFT code's and VASP's sizes differed by over a quarter at 3 of 36 sites of Pd and 12 of 55 of Pt.", "At Pd1, Pd2, Sn1 and Sn2, a coarser mesh of k-points may change the gradient by up to a quarter, or by 0.04 × 10²¹ V/m² where it is small."]}, "run_times": {"this_property": ["Our DFT code, r²SCAN single point with electric field gradients (11 atoms, 1,215 k-points): 29 s on 16 vCPUs (Intel Xeon).", "Our DFT code, r²SCAN single point with electric field gradients (11 atoms, 588 k-points): 37 s on 4 vCPUs (AMD EPYC).", "Together these used 10 vCPU-minutes."]}}